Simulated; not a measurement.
{"formula": "ScMoN2", "space_group": "R-3m", "property": "orbital make-up of the electronic states", "method": {"name": "r²SCAN, with Löwdin's projections of the states", "program": "our DFT code", "known_error": "In our tests on 61 crystals, our DFT code and VASP agreed within 0.05 eV on a centre and 1 point on a share nine times in ten, but another choice of orbitals often changes a share by 10 to 60% of itself, and typically moves a centre by 0.1 eV, or by 0.3 for an early metal's d and 0.7 for a metal's p."}, "notes": ["Our DFT code projects the states on free atoms' orbitals, made orthogonal by Löwdin's method, and our own script averages over energy, so counts and shares are approximate.", "A shell's centre is the mean energy of the middle 80% of its filled states, over all its element's atoms, and its marks are the means around their 10% and 90% points. Its count includes its share of the bonds, so a formally empty shell has one too.", "What a shell has below the lowest energy that is counted, as in the 2s bands of N, O and F, is left out, so its count can be short.", "Energies are from the Fermi level, and states are counted down to −12 eV. A shell may have gaps between its marks, so its centre is a mean and needn't be a level. Weight in a distant band can pull a mark far out, and the centre too.", "Densities of states are of both spins, and are converged to about 5%, except beside narrow peaks and in dips. Those at the Fermi level are averaged over about 0.1 eV, so beside a steep edge they take in its tail.", "The rest of the states lies in shells that aren't named, such as most elements' outer s, or in no orbital, as between the atoms. Most metals' empty p shells aren't projected on, so their neighbours' counts and shares take in part of that weight.", "The d shell of Sc is wide enough to take in part of the neighbours' states, so its weight in the filled states and at the Fermi level can be too high."], "caution": "The crystal's structure or ground state is in some doubt; see the notes after the results.", "values": {"filled_shells": {"Sc 3d": {"electrons_per_atom": 1.5, "centre_eV": -4.75, "lower_mark_eV": -6.8, "upper_mark_eV": -1.5}, "Mo 4d": {"electrons_per_atom": 4.4, "centre_eV": -3.89, "lower_mark_eV": -6.8, "upper_mark_eV": -0.7}, "N 2p": {"electrons_per_atom": 4.2, "centre_eV": -5.29, "lower_mark_eV": -7.0, "upper_mark_eV": -2.7}}, "states_at_the_fermi_level_per_eV_per_atom": 0.22, "mean_states_per_eV_per_atom_in_ranges_from_the_fermi_level": {"−1.5 to 0 eV": 0.33, "−0.3 to 0 eV": 0.24, "0 to 0.3 eV": 0.22, "0 to 1.5 eV": 0.49}, "shares_at_the_fermi_level_percent": {"Mo 4d": 65, "N 2p": 25, "Sc 3d": 7, "the rest": 3}, "states_at_the_fermi_level_per_eV_per_atom_of_its_element": {"Sc 3d": 0.062, "Mo 4d": 0.57, "N 2p": 0.11}}, "structure": {"cell": {"a": 3.079, "c": 15.408}, "sites": [["Sc", "3a", 0, 0, 0], ["Mo", "3b", 0, 0, 0.5], ["N", "6c", 0, 0, 0.2502]], "relaxed_in": "r²SCAN", "starting_structure": "a calculated one from the Alexandria database"}, "ground_state": {"method": "r²SCAN", "program": "our DFT code", "energy_above_hull_meV_per_atom": 64, "magnetic_order": "antiferromagnetic"}, "notes_on_the_results": {"notes": ["Within 1.5 eV of the Fermi level the density of states, per eV and atom and averaged over about 0.1 eV, is highest (0.72) at +1.40 eV. Within 1.5 eV of the Fermi level it is lowest (0.22) at the Fermi level.", "The remaining notes are on the crystal's structure and ground state.", "Only some starts reach its moments, and DFT often gives such a metal moments that the real one lacks, so this one's may not be real."]}, "run_times": {"this_property": ["Our DFT code, r²SCAN single point with density of states (8 atoms, 1,008 k-points, 6,292-point k-mesh for the density of states, spin-polarised): 49 s on 16 vCPUs (AMD EPYC)."]}}